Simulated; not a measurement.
{"formula": "Ba12RhPd5", "space_group": "C2/m", "property": "relaxed structure and formation energy", "method": {"name": "r²SCAN+rVV10", "program": "dft", "known_error": "On layered crystals in our tests, it missed measured formation enthalpies by 0.08 eV per atom and volumes by 1.9% on average. Its competing phases and elements may have used any of our builds. Put on one zero, their energies agreed within 0.13 meV per atom in nine of ten, but about one magnetic run in fifty ended in another state."}, "notes": ["A learned potential took the relaxation's first steps, and DFT finished it. No distortion of lower symmetry was looked for, except any that an order of spins or orbitals brings, so the crystal may be unstable against one.", "The hull is built from a list of measured and predicted phases of these elements, in the same method. Most of those were relaxed by a learned potential and then loosely by DFT, which in a few left the potential's cell as it was.", "In our tests the cohesive energies of 22 transition metals missed by 0.4 eV per atom on average, and a compound carries its elements' errors in proportion.", "The states at the Fermi level are averaged over about 0.1 eV.", "A label such as Ba1 counts that element's sites, in the structure's order.", "Our list of phases has no other structure of this formula, so none was compared."], "values": {"formation_energy_eV_per_atom": -0.38, "energy_above_hull_meV_per_atom": 6, "cohesive_energy_eV_per_atom": 3.42, "band_gap_eV": 0.0, "states_at_fermi_level_per_eV_per_atom": 0.34, "unenhanced_sommerfeld_coefficient_mJ_per_K2_per_mol_of_atoms": 0.79, "density_g_per_cm3": 4.75, "volume_Å3_per_atom": 44.31, "magnetic_order": "none", "dimensions_of_bonding": 2, "is_polar": false, "nearest_neighbours_Å": {"Ba–Rh": 3.04, "Ba–Pd": 3.13}, "neighbours": {"Ba1 and Ba3": "3 Pd at 3.13 to 3.15 Å", "Ba2 and Ba4": "1 Rh at 3.04 Å and 2 Pd at 3.15 Å", "Rh": "6 Ba at 3.04 Å [octahedron]", "Pd1, Pd2 and Pd3": "6 Ba at 3.13 to 3.15 Å [octahedron, angles 84 to 94°]"}, "lowest_mixture_of_other_formulas": [{"formula": "Ba3Pd2", "space_group": "R-3", "share_of_atoms": 0.556, "formation_energy_eV_per_atom": -0.483, "structure_is_by_analogy": true}, {"formula": "Ba4Rh", "space_group": "P3_121", "share_of_atoms": 0.278, "formation_energy_eV_per_atom": -0.175, "structure_is_by_analogy": true}, {"formula": "Ba2Pd", "space_group": "R3m", "share_of_atoms": 0.167, "formation_energy_eV_per_atom": -0.415, "structure_is_from": "OQMD"}], "energy_above_that_mixture_meV_per_atom": 6}, "structure": {"cell": {"a": 7.875, "b": 13.652, "c": 15.061, "beta": 99.91}, "sites": [["Ba", "4i", 0.1288, 0, 0.3853], ["Ba", "4i", 0.2854, 0, 0.8872], ["Ba", "8j", 0.1281, 0.3333, 0.3831], ["Ba", "8j", 0.1982, 0.1612, 0.1128], ["Rh", "2a", 0, 0, 0], ["Pd", "2d", 0, 0.5, 0.5], ["Pd", "4g", 0, 0.3333, 0], ["Pd", "4h", 0, 0.1675, 0.5]], "relaxed_in": "r²SCAN+rVV10", "before_relaxation": {"source": "a calculated one from the Alexandria database", "space_group": "C2/m", "cell": {"a": 8.04, "b": 13.873, "c": 15.158, "beta": 100.74}, "sites": [["Ba", "4i", 0.1267, 0, 0.3847], ["Ba", "4i", 0.2824, 0, 0.886], ["Ba", "8j", 0.1261, 0.3333, 0.383], ["Ba", "8j", 0.2023, 0.1617, 0.1138], ["Rh", "2a", 0, 0, 0], ["Pd", "2d", 0, 0.5, 0.5], ["Pd", "4g", 0, 0.3336, 0], ["Pd", "4h", 0, 0.1672, 0.5]]}}, "notes_on_the_results": {"notes": ["The strongest bonds, judged by their lengths, form layers, and the shortest contact between those is Ba–Ba at 4.77 Å.", "The formation energy is relative to bcc Ba, fcc Rh and fcc Pd (ferromagnetic in r²SCAN+rVV10, unlike the real metal; the moments lower that metal by about 10 meV per Pd atom).", "The relaxed crystal is itself among the listed phases, one from Alexandria.", "No lower state came from starting with parallel spins."]}, "run_times": {"relaxation_and_ground_state": ["The learned potential PET-MAD, first guess at the structure, which DFT may not use (18 atoms): 16 s on 4 vCPUs (AMD EPYC).", "r²SCAN+rVV10 single point, 4 runs (18 atoms): from 14 s (50 k-points, light settings) to 38 s (50 k-points, spin-polarised, light settings) on 16 vCPUs, summing to 98 s.", "r²SCAN+rVV10 relaxation, 2 runs (18 atoms): 36 s (54 k-points, 4 steps) and 70 s (147 k-points, 2 steps) on 16 vCPUs (Intel Xeon).", "r²SCAN+rVV10 single point with band energies (18 atoms, 60 k-points, bands at 119 k-points): 97 s on 16 vCPUs (Intel Xeon).", "Together these used 81 vCPU-minutes."]}}